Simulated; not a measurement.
{"formula": "La4FeRu3As4O4", "space_group": "P-42m", "property": "magnetocrystalline anisotropy and orbital moments", "method": {"name": "r²SCAN with spin–orbit coupling, in the projected form, by second variation, summed by tetrahedra", "program": "dft", "known_error": "On 20 ferromagnetic metals in our tests, given their measured structures and orders, it had the measured easy direction for 16 and the anisotropy constant within a factor of two for 10, but another order can reverse its sign. r²SCAN has no unique form for spins that can tilt. On 60 random magnets with small cells, in the DFT code but with smearing, older PAW data and coarser k-meshes, the spin–orbit part in its multicollinear form, which we trust less, differed from the projected form's by a median of 21%, and had the other sign for 6. In the projected form, second variation came within 10% of self-consistent runs for 56 of the 58 of those that had both."}, "notes": ["These values belong to the calculated collinear order, which may well not be the real one, and another order would have others.", "The anisotropy is for 0 K, and includes the dipolar energy. We haven't tested the orbital moments against measurements.", "An element's sites are numbered as they come in the structure.", "The remaining notes are on the crystal's structure and ground state.", "r²SCAN can give a metal moments that are too large, or that the real one lacks, and can choose the wrong order."], "caution": "The crystal's structure or ground state is in some doubt; see the notes after the results.", "values": {"anisotropy_constant_MJ_per_m3": -0.32, "anisotropy_energy_meV_per_magnetic_atom": -0.57, "easy_plane_at_right_angles_to": "c", "direction_is_clear_of_the_k_point_error": true, "spin_magnetisation_T": 0.05, "orbital_moments_μB": {"spins along c": {"Fe": 0.044, "Ru1": 0.015, "Ru2": 0.018}, "spins along a": {"Fe": 0.08, "Ru1": 0.026, "Ru2": 0.01}}}, "structure": {"cell": {"a": 5.779, "c": 8.699}, "sites": [["La", "4n", 0.2504, 0.2504, 0.3602], ["Fe", "1a", 0, 0, 0], ["Ru", "1d", 0.5, 0.5, 0], ["Ru", "2e", 0.5, 0, 0], ["As", "4n", 0.252, 0.252, 0.8494], ["O", "1b", 0.5, 0.5, 0.5], ["O", "1c", 0, 0, 0.5], ["O", "2f", 0.5, 0, 0.5]], "relaxed_in": "r²SCAN", "starting_structure": "a calculated one from the Materials Project"}, "ground_state": {"method": "r²SCAN", "program": "dft", "energy_above_hull_meV_per_atom": 29, "magnetic_order": "ferromagnetic", "kind_of_order_is_decided_in_this_method": false}, "notes_on_the_results": {"notes": ["Spin–orbit coupling is added to the collinear state by second variation. In r²SCAN the spin moments within atomic spheres are Fe 2.46, Ru1 −0.24, Ru2 −0.19, As −0.03 μB.", "The spins lie in the plane at right angles to c. Along c they cost 0.57 meV per magnetic atom more, so K = −0.316 MJ/m³, to within about 0.055 from the k-points and how they are summed.", "In meV per magnetic atom, the energy along a less that along c is made of −0.70 from spin–orbit coupling in second variation with smearing, +0.12 from removing the smearing and +0.01 from the dipolar fields between the atoms (without a sample's shape). Half the change in each element's spin–orbit energy is La −0.02, Fe −0.08, Ru −0.67, As +0.06, O +0.00. That splits what two elements cause together equally between them, and would add up to the first part if second order were exact.", "Orbital moments are means over a site's atoms, projected on orthogonalised (Löwdin) atomic orbitals, in second variation, and positive where parallel to the atom's spin.", "The anisotropy field 2|K|/M would be 15.0 T, but no field, magnetic hardness or energy product is given as a value where μ₀M is under 0.2 T.", "The dipolar part is summed over the spin density of the run without spin–orbit coupling. It leaves out each atom's field on itself, taking an atom to be all the points that lie nearest to it. With touching spheres as the atoms, it would be +0.00 meV per magnetic atom, in place of +0.01.", "In its projected form, r²SCAN sees the spin density only along the direction that is being tested, so a tilt of the spins away from that direction has no exchange field.", "The finest k-mesh has 6,615 points. The directions' energies are summed on it by tetrahedra, which have no smearing but converge more slowly with the k-mesh. The density, the spin and orbital moments and the elements' shares have a Gaussian smearing of 0.1 eV. The PAW data and the cutoff, of 594 eV, are the defaults of the DFT code.", "The remaining notes are on the crystal's structure and ground state.", "Another structure of this formula, one from the Materials Project in space group P-4m2, lies 8 meV per atom below the crystal.", "The magnetic order is undecided, since the lowest states are too close to rank with confidence."]}, "run_times": {"this_property": ["r²SCAN single point (16 atoms, 245 k-points, spin-polarised): 2.2 min on 8 vCPUs (Intel Xeon).", "NumPy and SciPy, dipolar sum over the spin density: 13 s on 8 vCPUs (Intel Xeon).", "r²SCAN single point with force-theorem magnetic anisotropy, continued from the converged state, 2 runs (16 atoms, 245 k-points, spin-polarised): 13 min (1,960-point k-mesh for the non-self-consistent bands) and 24 min (6,615-point k-mesh for the non-self-consistent bands) on 8 vCPUs (Intel Xeon).", "Together these used 5.2 vCPU-hours."]}}